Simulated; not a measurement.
{"formula": "YRh4Sn6", "space_group": "I-42m", "property": "electric field gradients and quadrupole couplings", "method": {"name": "r²SCAN", "program": "dft", "known_error": "In our tests on 74 crystals, 83 quadrupole couplings of various elements lay typically 10% from the measured ones, and within 25% four times in five, though small ones can be far off."}, "notes": ["The gradients are for atoms at rest. Vzz is the tensor's principal value of largest size. A site's number counts its element's sites in the structure's order.", "Spin–orbit coupling is left out, which can move the gradients at and beside Sn. In our tests it moved some heavy elements' by next to nothing, and Bi's in Bi₂Se₃ by over half."], "caution": "Some of these results are doubtful; see the notes after them.", "values": {"sites": {"Y": {"Vzz_1e21_V_per_m2": 9.05, "asymmetry": 0.0}, "Rh": {"Vzz_1e21_V_per_m2": -4.23, "asymmetry": 0.19, "Vzz_axis": "at 40° to its shortest bond (to Sn)"}, "Sn1": {"Vzz_1e21_V_per_m2": 29.9, "asymmetry": 0.21}, "Sn2": {"Vzz_1e21_V_per_m2": -23.2, "asymmetry": 0.09}}}, "structure": {"cell": {"a": 6.937, "c": 9.663}, "sites": [["Y", "2a", 0, 0, 0], ["Rh", "8i", 0.1861, 0.1861, 0.4228], ["Sn", "4c", 0, 0.5, 0], ["Sn", "8i", 0.1645, 0.1645, 0.7028]], "relaxed_in": "r²SCAN", "starting_structure": "a calculated one from the Open Quantum Materials Database"}, "ground_state": {"method": "r²SCAN", "program": "dft", "energy_above_hull_meV_per_atom": 0, "magnetic_order": "none"}, "notes_on_the_results": {"notes": ["By Löwdin's projections, Rh's d orbitals hold 8.51 electrons, and dxy + dx²−y² − (dxz + dyz)/2 − dz² is −0.09, with z along the axis of Vzz. These counts move charge from anions to cations, so they compare only between sites with like neighbours, and to about 0.03 electron. A positive imbalance makes Vzz more positive, but uneven p orbitals, which aren't counted, often outweigh it.", "At Y, Sn1 and Sn2, a coarser mesh of k-points may change the gradient by up to a quarter, or by 0.04 × 10²¹ V/m² where it is small."]}, "run_times": {"this_property": ["r²SCAN single point with electric field gradients (11 atoms, 10×10×10 k-mesh): 17 s on 16 vCPUs (AMD EPYC).", "r²SCAN single point with electric field gradients (11 atoms, 7×7×7 k-mesh): 24 s on 4 vCPUs (AMD EPYC).", "r²SCAN single point (11 atoms, 7×7×7 k-mesh): 35 s on 4 vCPUs (AMD EPYC).", "Together these used 8.5 vCPU-minutes."]}}